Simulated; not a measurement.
{"formula": "Mg5Rh2Au", "space_group": "Pbam", "property": "orbital make-up of the electronic states", "method": {"name": "r²SCAN, with Löwdin's projections of the states", "program": "our DFT code", "known_error": "In our tests on 61 crystals, our DFT code and VASP agreed within 0.05 eV on a centre and 1 point on a share nine times in ten, but another choice of orbitals often changes a share by 10 to 60% of itself, and typically moves a centre by 0.1 eV, or by 0.3 for an early metal's d and 0.7 for a metal's p."}, "notes": ["Our DFT code projects the states on free atoms' orbitals, made orthogonal by Löwdin's method, and our own script averages over energy, so counts and shares are approximate.", "A shell's centre is the mean energy of the middle 80% of its filled states, over all its element's atoms, and its marks are the means around their 10% and 90% points. Its count includes its share of the bonds, so a formally empty shell has one too.", "Energies are from the Fermi level, and states are counted down to −12 eV. A shell may have gaps between its marks, so its centre is a mean and needn't be a level. Weight in a distant band can pull a mark far out, and the centre too.", "Densities of states are of both spins, and are converged to about 5%, except beside narrow peaks and in dips. Those at the Fermi level are averaged over about 0.1 eV, so beside a steep edge they take in its tail.", "These states are calculated without spin–orbit coupling, which would split Au 5d."], "caution": "Some of these results are doubtful; see the notes after them.", "structure": {"cell": {"a": 5.595, "b": 10.982, "c": 4.344}, "sites": [["Mg", "2a", 0, 0, 0], ["Mg", "4g", 0.1002, 0.2621, 0], ["Mg", "4h", 0.1847, 0.6111, 0.5], ["Rh", "4h", 0.1708, 0.8624, 0.5], ["Au", "2c", 0, 0.5, 0]], "relaxed_in": "r²SCAN", "starting_structure": "a calculated one from the Alexandria database"}, "values": {"filled_shells": {"Rh 4d": {"electrons_per_atom": 9.0, "centre_eV": -1.98, "lower_mark_eV": -3.1, "upper_mark_eV": -0.9}, "Au 5d": {"electrons_per_atom": 9.8, "centre_eV": -5.51, "lower_mark_eV": -5.9, "upper_mark_eV": -4.4}}, "states_at_the_fermi_level_per_eV_per_atom": 0.46, "mean_states_per_eV_per_atom_in_ranges_from_the_fermi_level": {"−1.5 to 0 eV": 0.53, "−0.3 to 0 eV": 0.51, "0 to 0.3 eV": 0.4, "0 to 1.5 eV": 0.34}, "shares_at_the_fermi_level_percent": {"Rh 4d": 38, "Au 5d": 1, "the rest": 60}, "states_at_the_fermi_level_per_eV_per_atom_of_its_element": {"Rh 4d": 0.71, "Au 5d": 0.055}}, "ground_state": {"method": "r²SCAN", "program": "our DFT code", "energy_above_hull_meV_per_atom": 62, "magnetic_order": "none"}, "notes_on_the_results": {"notes": ["Within 1.5 eV of the Fermi level the density of states, per eV and atom and averaged over about 0.1 eV, is highest (1.02) at the lower end of that range. Within 1.5 eV of the Fermi level it is lowest (0.27) at −0.65 eV.", "The rest of the states lies in shells that aren't named, such as most elements' outer s, or in no orbital, as between the atoms. At the Fermi level it is so large that the named shells are a poor description. Most metals' empty p shells aren't projected on, so their neighbours' counts and shares take in part of that weight."]}, "run_times": {"this_property": ["Our DFT code, r²SCAN single point with density of states (16 atoms, 224 k-points, 1,080-point k-mesh for the density of states): 75 s on 16 vCPUs (Intel Xeon)."]}}